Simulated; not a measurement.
{"fragment": "cyclo[C(CCH)CCHCHCH]", "formula": "C7H4", "face": "Ir(211)", "about": "Part of a network of reactions for the thermal atomic layer deposition of Ir on itself. The slab was cut from the crystal at rev-vdW-DF2's lattice (a = 3.859 Å), and is 8.5 Å thick, with its lowest 50% of atoms held. It has (111) terraces three atoms wide, between (100) steps. In rev-vdW-DF2's tests of this slab with Cl, CO and an adatom, a finer k-mesh than the energies' moved an energy of adsorption by up to 0.008 eV (0.4%), a wider cell (where the site was the same) by 0.009 eV (0.5%), and more held layers by 0.02 eV (1.2%), where the percentages are of those energies' mean size.", "method": "Plane-wave PAW DFT. rev-vdW-DF2 made the structures and vibrations, from starts that learned potentials proposed, and r²SCAN+rVV10, optB88-vdW and RPBE are single points on those structures. optB88-vdW is close kin to rev-vdW-DF2, so their agreement shows little, and RPBE has no dispersion, so it binds large fragments too weakly. A star marks what is adsorbed. Each fragment is alone in its cell on a clean face, where a film that grows is crowded and rough. Energies are electronic, with no zero-point energy unless they say so. The slab is Ir72, with its lowest 36 atoms held, in a cell of 1.09 nm² by 25 Å, with a dipole correction. Its k-mesh is 2×2 shifted for structures and 3×3 shifted for energies, which are extrapolated from a Gaussian smearing of 0.2 eV. Each energy had a search for lower electronic states. rev-vdW-DF2's also tested for a magnet, and the other methods have spin only where it found one. Free molecules and solids were relaxed in rev-vdW-DF2 too, in cells and meshes of their own, and each method has one cutoff for them and the slab. Atoms count as bonded within 1.22 times the sum of their covalent radii plus 0.1 Å, and hollows of different stacking aren't told apart. Wavenumbers are with the slab held still, so by the reduced mass the stretch of a bond to one of its atoms is too low, by up to about half where that atom is much the lighter.", "search": "The learned potential PET-MAD relaxed 112 starts, which were made by docking it at random sites. It then tried 96 changes to the lowest. Another learned potential relaxed 144 more starts. DFT relaxed 5 of the proposed structures.", "known_errors": ["Against 9 binding energies of H, O and small molecules on Ru, Rh and Ir, derived from measurements, the mean absolute error was 0.33 eV (29% of the mean size) in rev-vdW-DF2, 0.49 (43%) in r²SCAN+rVV10, 0.33 (29%) in optB88-vdW and 0.29 (25%) in RPBE. In rev-vdW-DF2, all of them were too strong. RPBE's error is mostly that of NH₃ and two alkanes, which it binds too weakly or not at all. In rev-vdW-DF2, 7 differences between them of over 0.2 eV (0.61 on average) were 25% off, and 100% had the right sign. So rev-vdW-DF2 missed our pass mark (0.2 eV and 25%, with differences under 50% off and 85% right in sign). Trends between faces are barely tested. No measured case had a halogen, a precursor or a large ligand, or was on Mo or a compound.", "A random 75 early fragments were searched again, about three times as hard and from another seed. In rev-vdW-DF2 that found a state over 0.1 eV lower (3% of a mean formation energy) in 6 of them, by at most 0.8 eV. The larger ones among them had had about 50 to 65 starts on PET-MAD, where later ones have 112."], "first_starts_that_became_something_else_on_PET-MAD": {"[C]1[CH][C]2[CH][CH][CH][C]12*": 2, "cyclo[C(CC)CCHCHCH]* + H*": 2, "cyclo[C(CCH)CCCHCH]* + H*": 1, "[C]1[CH][CH]2[C][C]1[CH][CH]2*": 1, "others": 3}, "formation_energy_eV": {"reaction": "7 CH4(g) → cyclo[C(CCH)CCHCHCH]* + 12 H2(g)", "rev-vdW-DF2": 6.28, "r²SCAN+rVV10": 6.83, "optB88-vdW": 6.65, "RPBE": 9.12, "range": "2.84 eV, 39% of their mean size (0.55 eV without RPBE)", "signs": "agree"}, "in_rev-vdW-DF2": {"bonded": "C to 2 Ir (×3); C to 1 Ir (×4)", "bonds_to_the_slab_Å": {"C1–Ir(s)": [2.1, 2.1], "C3–Ir(s)": [2.06, 2.28], "C4–Ir(s)": [2.31], "C5–Ir(s)": [1.99, 2.5], "C6–Ir(s)": [2.5], "C8–Ir(s)": [2.17], "C10–Ir(s)": [2.11]}, "own_bonds_Å": {"C1–C3": 1.47, "C3–C4": 1.44, "C4–C5": 1.47, "C5–C6": 1.45, "C6–C8": 1.46, "C4–C10": 1.48, "C8–C10": 1.49}, "bader_charge_e": -0.69, "bader_charges_e": {"C1": -0.24, "C3": -0.19, "C4": -0.07, "C5": -0.17, "C6": -0.1, "C8": -0.11, "C10": -0.11}, "work_function_eV": {"clean": 5.53, "with_it": 4.77}, "d_band_centre_of_the_bonded_atoms_when_clean_eV": -2.12, "largest_move_of_a_slab_atom_Å": 0.14, "wavenumbers_cm-1": "153 206 248 322 360 386 414 433 518 579 594 623 713 766 780 788 826 874 895 931 1008 1029 1079 1094 1186 1196 1272 1284 1336 2972 3034 3050 3101", "poses_and_their_eV_above_it_on_the_structures_mesh": [["C to 2 Ir (×3); C to 1 Ir (×4)", 0.0], ["C to 2 Ir; C to 1 Ir (×3); C to 3 Ir", 0.55], ["C to 2 Ir (×3); C to 1 Ir (×4)", 0.64], ["C to 2 Ir (×3); C to 1 Ir", 0.94]], "structure_Å": "C1 0.00 0.00 0.67; H2 -0.33 0.76 1.39; C3 1.45 -0.19 0.55; C4 2.16 -1.37 0.95; C5 3.57 -1.62 0.64; C6 3.90 -2.93 1.16; H7 4.92 -3.26 1.38; C8 2.73 -3.52 1.78; H9 2.82 -4.17 2.66; C10 1.60 -2.55 1.67; H11 0.93 -2.40 2.52; Ir(s) -0.15 0.47 -1.37; Ir(s) -1.49 -1.33 0.01; Ir(s) 2.00 -1.32 -1.35; Ir(s) 2.35 1.28 -0.59; Ir(s) 4.14 -3.05 -1.33; Ir(s) 4.55 -0.44 -0.63; Ir(s) 2.63 -4.86 0.07; Ir(s) 0.48 -3.23 0.02"}, "run_times": ["a search for a fragment's poses with the learned potential PET-MAD (83 atoms): 969 s on 16 vCPUs (AMD EPYC).", "relaxations with a learned potential, and not DFT (83 atoms): 31 s on one shared H100.", "rev-vdW-DF2 relaxation of a slab, 6 runs (72 to 83 atoms): 37 to 537 s each on 16 vCPUs (AMD EPYC, Intel Xeon).", "rev-vdW-DF2 single point on a slab, with a search for lower electronic states, 3 runs (72 to 83 atoms): 23 to 3,309 s each on 16 vCPUs (AMD EPYC, Intel Xeon).", "r²SCAN+rVV10 single point on a slab, with a search for lower electronic states, 2 runs (72 to 83 atoms): 120 to 148 s each on 16 vCPUs (AMD EPYC).", "optB88-vdW single point on a slab, with a search for lower electronic states, 2 runs (72 to 83 atoms): 48 to 83 s each on 16 vCPUs (AMD EPYC, Intel Xeon).", "RPBE single point on a slab, with a search for lower electronic states, 2 runs (72 to 83 atoms): 37 to 101 s each on 16 vCPUs (AMD EPYC, Intel Xeon).", "rev-vdW-DF2 force constants of an adsorbate by finite differences in the DFT code, 2 runs (83 atoms): 556 to 921 s each on 16 vCPUs (AMD EPYC, Intel Xeon)."]}